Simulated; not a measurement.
{"formula": "AuAlTe2", "space_group": "P1", "property": "band gap", "method": {"name": "HSE06, without phonons or spin–orbit coupling, but for the values that name the coupling", "program": "dft", "known_error": "In our tests on 150 semiconductors to which it gave 1 to 4 eV, HSE06 missed the measured gap by 0.3 eV on average, and was up to about 1 eV too narrow in ionic ones."}, "notes": ["The change that spin–orbit coupling makes to the gap is from HSE06 made self-consistent with it.", "Coordinates of k are in the reciprocal axes of the conventional cell."], "structure": {"cell": {"a": 6.104, "b": 6.203, "c": 6.497, "alpha": 84.17, "beta": 87.1, "gamma": 90.33}, "sites": [["Au", "1a", 0, 0, 0], ["Au", "1a", 0.3577, 0.4255, 0.8687], ["Al", "1a", 0.3966, 0.0559, 0.4142], ["Al", "1a", 0.4071, 0.0209, 0.9009], ["Te", "1a", 0.1202, 0.3205, 0.2197], ["Te", "1a", 0.1418, 0.7823, 0.6772], ["Te", "1a", 0.6156, 0.7958, 0.1842], ["Te", "1a", 0.6692, 0.2647, 0.626]], "relaxed_in": "r²SCAN+rVV10", "starting_structure": "a calculated one from the Alexandria database"}, "values": {"band_gap_eV": 1.59, "gap_type": "indirect", "valence_top_at": "zone-boundary point k = (0.5, 0.5, 0.5)", "conduction_bottom_at": "Γ", "least_direct_gap_eV": 1.78, "least_direct_gap_at": "Γ", "band_gap_with_spin_orbit_eV": 1.56, "least_direct_gap_with_spin_orbit_eV": 1.67}, "ground_state": {"method": "r²SCAN+rVV10", "program": "dft", "energy_above_hull_meV_per_atom": 56, "band_gap_eV": 1.17, "band_gap_with_spin_orbit_eV": 1.15, "magnetic_order": "none"}, "notes_on_the_results": {"notes": ["The remaining notes are on the crystal's structure and ground state.", "Another structure of this formula, one from OQMD in space group Ibam, lies 49 meV per atom below the crystal."]}, "run_times": {"this_property": ["HSE06 single point with band energies (8 atoms, 72 k-points, bands at 3 k-points): 35 s on 16 vCPUs (AMD EPYC).", "HSE06 single point (8 atoms, 16 k-points): 12 s on 16 vCPUs (Intel Xeon).", "HSE06+SOC single point (8 atoms, 16 k-points): 47 s on 16 vCPUs (AMD EPYC).", "Together these used 25 vCPU-minutes."]}}